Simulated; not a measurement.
{"formula": "La2CoIr3Ge4", "space_group": "P-4m2", "property": "orbital make-up of the electronic states", "method": {"name": "r²SCAN, with Löwdin's projections of the states", "program": "our DFT code", "known_error": "In our tests on 61 crystals, our DFT code and VASP agreed within 0.05 eV on a centre and 1 point on a share nine times in ten, but another choice of orbitals often changes a share by 10 to 60% of itself, and typically moves a centre by 0.1 eV, or by 0.3 for an early metal's d and 0.7 for a metal's p."}, "notes": ["Our DFT code projects the states on free atoms' orbitals, made orthogonal by Löwdin's method, and our own script averages over energy, so counts and shares are approximate.", "A shell's centre is the mean energy of the middle 80% of its filled states, over all its element's atoms, and its marks are the means around their 10% and 90% points. Its count includes its share of the bonds, so a formally empty shell has one too.", "Energies are from the Fermi level, and states are counted down to −12 eV, or −17 for La 5d, Ge 4s and Ge 4p. A shell may have gaps between its marks, so its centre is a mean and needn't be a level. Weight in a distant band can pull a mark far out, and the centre too.", "Densities of states are of both spins, and are converged to about 5%, except beside narrow peaks and in dips. Those at the Fermi level are averaged over about 0.1 eV, so beside a steep edge they take in its tail.", "The rest of the states lies in shells that aren't named, such as most elements' outer s, or in no orbital, as between the atoms. Most metals' empty p shells aren't projected on, so their neighbours' counts and shares take in part of that weight.", "The d shell of La is wide enough to take in part of the neighbours' states, so its weight in the filled states and at the Fermi level can be too high.", "The f shell of La is empty in the free atom, so its count is mixed in from other states, and its weight in the filled states and at the Fermi level depends much on the projection.", "These states are calculated without spin–orbit coupling, which would split Ir 5d.", "The remaining notes are on the crystal's structure and ground state.", "r²SCAN puts the magnetic metals Cr, Fe and Co too low in energy beside many of their compounds, so one that has been made can seem unstable, most of all where that element is among its competing phases.", "r²SCAN can give a metal moments that are too large, or that the real one lacks, and can choose the wrong order."], "values": {"filled_shells": {"La 5d": {"electrons_per_atom": 2.1, "centre_eV": -2.87, "lower_mark_eV": -8.3, "upper_mark_eV": -0.3}, "La 4f": {"electrons_per_atom": 0.2, "centre_eV": -1.87, "lower_mark_eV": -5.1, "upper_mark_eV": -0.2}, "Co 3d": {"electrons_per_atom": 7.9, "centre_eV": -1.76, "lower_mark_eV": -3.4, "upper_mark_eV": -0.6}, "Ir 5d": {"electrons_per_atom": 8.1, "centre_eV": -2.9, "lower_mark_eV": -5.1, "upper_mark_eV": -1.1}, "Ge 4s": {"electrons_per_atom": 1.4, "centre_eV": -9.26, "lower_mark_eV": -10.8, "upper_mark_eV": -4.3}, "Ge 4p": {"electrons_per_atom": 2.8, "centre_eV": -3.71, "lower_mark_eV": -6.8, "upper_mark_eV": -0.7}}, "states_at_the_fermi_level_per_eV_per_atom": 0.55, "mean_states_per_eV_per_atom_in_ranges_from_the_fermi_level": {"−1.5 to 0 eV": 0.74, "−0.3 to 0 eV": 0.66, "0 to 0.3 eV": 0.55, "0 to 1.5 eV": 0.48}, "shares_at_the_fermi_level_percent": {"Ge 4p": 26, "Ir 5d": 26, "La 5d": 23, "Co 3d": 13, "La 4f": 3, "Ge 4s": 3, "the rest": 7}, "states_at_the_fermi_level_per_eV_per_atom_of_its_element": {"La 5d": 0.62, "La 4f": 0.085, "Co 3d": 0.72, "Ir 5d": 0.47, "Ge 4s": 0.039, "Ge 4p": 0.36}}, "structure": {"cell": {"a": 4.328, "c": 9.879}, "sites": [["La", "2g", 0, 0.5, 0.2489], ["Co", "1a", 0, 0, 0], ["Ir", "1b", 0.5, 0.5, 0], ["Ir", "2g", 0, 0.5, 0.6269], ["Ge", "1c", 0.5, 0.5, 0.5], ["Ge", "1d", 0, 0, 0.5], ["Ge", "2g", 0, 0.5, 0.8786]], "relaxed_in": "r²SCAN", "starting_structure": "a calculated one from the Alexandria database"}, "ground_state": {"method": "r²SCAN", "program": "our DFT code", "energy_above_hull_meV_per_atom": 35, "magnetic_order": "antiferromagnetic"}, "notes_on_the_results": {"notes": ["Within 1.5 eV of the Fermi level the density of states, per eV and atom and averaged over about 0.1 eV, is highest (1.03) at −0.95 eV. It stays above half of that from −2.78 to +0.28 eV, which reaches beyond those 1.5 eV. Within 1.5 eV of the Fermi level it is lowest (0.30) at +1.05 eV."]}, "run_times": {"this_property": ["Our DFT code, r²SCAN single point with density of states (20 atoms, 144 k-points, 847-point k-mesh for the density of states, spin-polarised): 3.4 min on 16 vCPUs (AMD EPYC)."]}}